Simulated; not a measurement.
{"material": "amorphous MgO on monolayer MoTe₂", "family": "amorphous insulators on monolayer channels", "design": {"channel": "MoTe2", "host": "Mg", "guest": null, "share": 0.5, "nitrogen": 0}, "what": "one periodic stack of amorphous MgO and monolayer MoTe₂, with two interfaces", "formula": "Mg90Mo12H8O94Te24", "method": "A stack is periodic, with one perfect trigonal prismatic sheet of 12 formula units between the two faces of a film of the insulator. The film was melted and quenched alone by the learned potential PET-MAD, with every mass set to 25 u, and four hydrogens on each face, which extra anions balance (two H₂O in an oxide). Restraints kept it within 21 Å, the anions apart, and each hydrogen on an anion near its face. That potential, with D3's dispersion, laid the sheet on the film and set the stack's height. Then r²SCAN+rVV10 relaxed its atoms for up to about eight steps at Γ, and r²SCAN at one other k-point lined up the sheet and the film's middle by the potentials at their atoms. The insulator's edges are medians over 6 cells of the glass alone, which PET-MAD quenched and r²SCAN relaxed. They are from PBE0 with 1/ε∞ of exact exchange, in one snapshot of PET-MAD's zero-point and 300 K vibrations. The sheet is cut from the 2H crystal, as r²SCAN+rVV10 relaxes that. Its edges are the free sheet's in HSE06, each moved as spin–orbit coupling moves r²SCAN's. The code is our DFT code, but for the crystal, the spin–orbit shifts and the glass's ε∞, which are VASP's.", "check_against_measurements": {"summary": "This method failed its check, against 20 barriers for holes by photoemission on MoS₂ and WS₂ of one or more layers. A change of insulator was 1.31 eV off (root mean square), where 0.5 was allowed and predicting no change gives 1.28. The values were 1.0 eV off, and the worst, one each of TiO₂ and ZnO, 2.5 eV. Three changes of channel on silica were 0.95 eV off, against 0.57. Six conduction edges by internal photoemission were from 0.4 eV too low to 1.4 eV too high. These figures are from before hydrogen was tethered to the anions in the melt. The channel's gap, which the barrier for electrons subtracts, is unchecked, as are the density, the permittivity and the bonds.", "properties": {}}, "caveats": ["The barriers rest on the dipoles of the film's faces, which the potential and the assumed amount of hydrogen set, and the standard errors leave that out. The potential feels no long-range field, and nothing keeps a film unpolarised. So a stack's barriers are for the film's middle, between faces whose own can differ by 2 eV. An insulator that is grown on a sheet may meet it quite differently, and its screening of the sheet's gap isn't included.", "A stack has a gap if r²SCAN gives it over 0.3 eV at its one k-point. The others are averaged in, and the mean is unsound if they are the majority.", "By our own rule, a cell is partly crystallised if its cations' strongest Bragg peak is over half a perfect crystal's. Glassy ones have 0.15 to 0.4 of it, and some lie between.", "The hybrid's gaps of these glasses can miss those of real films by about 2 eV either way. Silica's is 9.9 eV against a measured 8.9 (Afanas'ev and Stesmans, 2000).", "The quick quench leaves defects in some films, such as molecules of water, or silicon with under four anions."], "this_stack": {"electron_barrier_ev": 2.803, "hole_barrier_ev": 1.484, "r2scan_gap_at_one_k_point_ev": 1.216}, "mean_of_all_stacks": {"electron_barrier_ev": 2.377, "hole_barrier_ev": 1.91, "percent_with_a_gap": 100.0}, "partly_crystallised": false, "strongest_bragg_peak_of_the_cations": 0.148, "closest_pair_across_without_hydrogen": {"atoms": "Te–Mg", "angstrom": 2.93}, "hydrogens_on_no_anion": 0, "quench_ps": 14.7, "structure_from_learned_potential": {"lattice_angstrom": [[12.271, 0.0, 0.0], [-6.135, 10.627, 0.0], [0.0, 0.0, 26.726]], "sites_fractional": [["Mo", 0.2085, 0.6742, 0.069], ["Te", 0.8721, 0.3386, 0.002], ["Te", 0.8718, 0.3413, 0.1365], ["Mo", 0.3725, 0.007, 0.0707], ["Te", 0.0402, 0.6739, 0.0016], ["Te", 0.0408, 0.6736, 0.1335], ["Mo", 0.2074, 0.1739, 0.071], ["Te", 0.8727, 0.8413, 0.0014], ["Te", 0.8728, 0.8394, 0.1358], ["Mo", 0.372, 0.5064, 0.0697], ["Te", 0.0416, 0.1737, 0.0051], ["Te", 0.0381, 0.173, 0.1377], ["Mo", 0.5407, 0.8423, 0.0696], ["Te", 0.2056, 0.5058, 0.0024], ["Te", 0.2058, 0.5071, 0.1368], ["Mo", 0.5399, 0.3409, 0.0698], ["Te", 0.2081, 0.0089, 0.0025], ["Te", 0.2044, 0.0054, 0.1375], ["Mo", 0.7071, 0.6734, 0.0681], ["Te", 0.3722, 0.3398, 0.003], ["Te", 0.3738, 0.3418, 0.1371], ["Mo", 0.8714, 0.0064, 0.0699], ["Te", 0.5384, 0.6735, 0.0022], ["Te", 0.5409, 0.6745, 0.1351], ["Mo", 0.7055, 0.1733, 0.0698], ["Te", 0.375, 0.8425, 0.003], ["Te", 0.373, 0.8394, 0.1373], ["Mo", 0.8713, 0.5061, 0.0682], ["Te", 0.5383, 0.173, 0.003], ["Te", 0.5394, 0.1743, 0.1375], ["Mo", 0.0397, 0.8419, 0.0684], ["Te", 0.7045, 0.5055, 0.0012], ["Te", 0.7075, 0.5086, 0.1362], ["Mo", 0.0388, 0.3406, 0.0704], ["Te", 0.7064, 0.0079, 0.0019], ["Te", 0.7057, 0.0072, 0.1374], ["O", 0.9361, 0.1683, 0.8902], ["Mg", 0.6948, 0.235, 0.448], ["O", 0.5207, 0.0719, 0.4478], ["Mg", 0.4277, 0.6307, 0.6119], ["Mg", 0.6234, 0.1, 0.682], ["Mg", 0.4579, 0.1263, 0.3873], ["Mg", 0.1664, 0.6461, 0.8508], ["Mg", 0.684, 0.8765, 0.792], ["Mg", 0.5028, 0.8474, 0.705], ["O", 0.2528, 0.6355, 0.6034], ["O", 0.7339, 0.5098, 0.3888], ["O", 0.8278, 0.6303, 0.6266], ["O", 0.3598, 0.2052, 0.7712], ["O", 0.0552, 0.6845, 0.6816], ["Mg", 0.7328, 0.3871, 0.3437], ["O", 0.1164, 0.0404, 0.817], ["Mg", 0.7596, 0.0568, 0.8652], ["O", 0.3927, 0.6987, 0.3457], ["O", 0.8652, 0.3577, 0.4212], ["Mg", 0.0098, 0.7459, 0.6196], ["Mg", 0.1882, 0.6395, 0.6671], ["O", 0.9049, 0.4893, 0.3206], ["Mg", 0.3422, 0.9292, 0.4575], ["O", 0.1264, 0.6804, 0.7859], ["Mg", 0.0242, 0.1195, 0.8405], ["Mg", 0.2273, 0.7537, 0.5575], ["O", 0.2137, 0.7511, 0.2986], ["Mg", 0.4626, 0.3553, 0.8119], ["Mg", 0.2479, 0.3036, 0.6379], ["Mg", 0.5065, 0.6415, 0.4174], ["O", 0.5899, 0.3497, 0.6545], ["Mg", 0.1004, 0.7959, 0.7444], ["Mg", 0.7291, 0.6163, 0.7847], ["Mg", 0.1949, 0.5982, 0.4608], ["O", 0.5734, 0.5606, 0.4638], ["Mg", 0.7152, 0.9, 0.3952], ["Mg", 0.9255, 0.1993, 0.6312], ["O", 0.8337, 0.4645, 0.7043], ["O", 0.0781, 0.4861, 0.5132], ["O", 0.9209, 0.3895, 0.781], ["O", 0.8459, 0.8984, 0.2525], ["O", 0.7823, 0.8756, 0.722], ["O", 0.7746, 0.1417, 0.2647], ["Mg", 0.9062, 0.9401, 0.6696], ["O", 0.0942, 0.5983, 0.4026], ["O", 0.1021, 0.0538, 0.4128], ["O", 0.0665, 0.264, 0.4703], ["O", 0.9275, 0.2162, 0.7048], ["O", 0.2094, 0.3167, 0.3765], ["O", 0.2191, 0.9571, 0.7161], ["O", 0.0218, 0.9106, 0.6264], ["O", 0.3051, 0.0455, 0.4971], ["O", 0.4687, 0.6792, 0.7306], ["Mg", 0.46, 0.7544, 0.5064], ["O", 0.261, 0.8023, 0.8866], ["Mg", 0.8529, 0.6342, 0.6983], ["Mg", 0.1571, 0.0348, 0.6705], ["Mg", 0.9682, 0.9694, 0.4621], ["O", 0.0745, 0.0392, 0.5254], ["O", 0.9284, 0.683, 0.2464], ["O", 0.0942, 0.2843, 0.8061], ["O", 0.5774, 0.9092, 0.5452], ["O", 0.2766, 0.1561, 0.6195], ["Mg", 0.2504, 0.7338, 0.3693], ["O", 0.5482, 0.7977, 0.2615], ["Mg", 0.007, 0.5418, 0.7422], ["Mg", 0.2979, 0.0863, 0.8308], ["O", 0.4659, 0.9858, 0.2848], ["O", 0.7351, 0.9978, 0.3366], ["Mg", 0.62, 0.9749, 0.2819], ["O", 0.629, 0.3776, 0.2838], ["O", 0.8571, 0.0124, 0.8097], ["O", 0.7737, 0.185, 0.5052], ["Mg", 0.546, 0.678, 0.3172], ["Mg", 0.7975, 0.692, 0.3825], ["O", 0.6566, 0.2256, 0.7451], ["Mg", 0.0271, 0.6665, 0.3066], ["Mg", 0.963, 0.8511, 0.2769], ["Mg", 0.1295, 0.2207, 0.5309], ["Mg", 0.6825, 0.7736, 0.2349], ["Mg", 0.4831, 0.9747, 0.585], ["Mg", 0.9487, 0.3064, 0.8373], ["O", 0.855, 0.0151, 0.6144], ["O", 0.9156, 0.7413, 0.7595], ["Mg", 0.4144, 0.8708, 0.8461], ["O", 0.8197, 0.7963, 0.5379], ["Mg", 0.3872, 0.7867, 0.2832], ["Mg", 0.6961, 0.001, 0.4885], ["O", 0.3821, 0.4592, 0.7967], ["Mg", 0.4581, 0.4758, 0.5211], ["O", 0.6627, 0.5676, 0.7114], ["Mg", 0.2939, 0.9475, 0.31], ["O", 0.1619, 0.5158, 0.721], ["Mg", 0.1029, 0.2883, 0.3172], ["O", 0.6513, 0.4304, 0.7987], ["Mg", 0.9435, 0.3163, 0.4803], ["O", 0.3335, 0.3082, 0.2671], ["Mg", 0.3545, 0.4801, 0.7195], ["Mg", 0.5588, 0.4846, 0.6421], ["Mg", 0.2101, 0.1235, 0.2814], ["O", 0.4493, 0.492, 0.3423], ["O", 0.0544, 0.7229, 0.5522], ["O", 0.036, 0.0435, 0.7179], ["O", 0.1519, 0.4666, 0.3145], ["Mg", 0.6053, 0.079, 0.7963], ["Mg", 0.2761, 0.6723, 0.758], ["Mg", 0.6686, 0.9032, 0.6058], ["O", 0.3286, 0.6553, 0.8255], ["O", 0.6379, 0.206, 0.3556], ["O", 0.6461, 0.9916, 0.7421], ["Mg", 0.0834, 0.3333, 0.735], ["Mg", 0.7788, 0.1717, 0.3455], ["Mg", 0.2214, 0.0203, 0.5626], ["Mg", 0.7222, 0.6767, 0.5887], ["Mg", 0.6411, 0.382, 0.7247], ["O", 0.3892, 0.5838, 0.5413], ["Mg", 0.6373, 0.7114, 0.7044], ["Mg", 0.4774, 0.6397, 0.8039], ["O", 0.3239, 0.7857, 0.7029], ["Mg", 0.536, 0.1836, 0.2908], ["O", 0.302, 0.3102, 0.5007], ["Mg", 0.9981, 0.4285, 0.3634], ["Mg", 0.5116, 0.444, 0.2816], ["O", 0.956, 0.2452, 0.3564], ["Mg", 0.7462, 0.3369, 0.805], ["Mg", 0.9361, 0.7406, 0.5048], ["O", 0.3178, 0.5526, 0.4326], ["Mg", 0.0133, 0.1654, 0.4076], ["Mg", 0.3012, 0.5127, 0.3587], ["O", 0.4566, 0.0792, 0.6778], ["Mg", 0.7634, 0.556, 0.2736], ["O", 0.8441, 0.0188, 0.4428], ["O", 0.5365, 0.1503, 0.5703], ["Mg", 0.3127, 0.9145, 0.6672], ["O", 0.6001, 0.8102, 0.4572], ["Mg", 0.2392, 0.3748, 0.4472], ["Mg", 0.8301, 0.3025, 0.7133], ["Mg", 0.8822, 0.0524, 0.2847], ["O", 0.138, 0.9497, 0.2967], ["Mg", 0.9625, 0.5399, 0.5367], ["O", 0.7728, 0.2266, 0.6397], ["Mg", 0.9484, 0.9172, 0.7736], ["O", 0.617, 0.7266, 0.6289], ["Mg", 0.7709, 0.4361, 0.6342], ["Mg", 0.7073, 0.4591, 0.5269], ["O", 0.3962, 0.4764, 0.6473], ["Mg", 0.2337, 0.4482, 0.8286], ["O", 0.8624, 0.5685, 0.488], ["O", 0.8119, 0.4136, 0.5684], ["O", 0.5986, 0.5061, 0.5678], ["O", 0.2951, 0.912, 0.5945], ["O", 0.216, 0.3057, 0.7091], ["O", 0.1116, 0.302, 0.5931], ["O", 0.4182, 0.2561, 0.4145], ["O", 0.2733, 0.9105, 0.3872], ["Mg", 0.7129, 0.7385, 0.476], ["O", 0.753, 0.2018, 0.8415], ["O", 0.5571, 0.9391, 0.6436], ["Mg", 0.486, 0.1644, 0.5025], ["O", 0.619, 0.3266, 0.4801], ["Mg", 0.4593, 0.1926, 0.6272], ["O", 0.0994, 0.4659, 0.8726], ["O", 0.9475, 0.7573, 0.3413], ["Mg", 0.1978, 0.4827, 0.5624], ["O", 0.4158, 0.0128, 0.8083], ["O", 0.64, 0.6153, 0.266], ["Mg", 0.8953, 0.5324, 0.4213], ["O", 0.6627, 0.7305, 0.3736], ["Mg", 0.3927, 0.0807, 0.7428], ["Mg", 0.355, 0.2993, 0.356], ["O", 0.3735, 0.1484, 0.3207], ["Mg", 0.7219, 0.2309, 0.5684], ["O", 0.593, 0.9278, 0.8422], ["O", 0.8837, 0.792, 0.4435], ["O", 0.0641, 0.1448, 0.2801], ["Mg", 0.5788, 0.4192, 0.4303], ["Mg", 0.8373, 0.0579, 0.7382], ["O", 0.6538, 0.711, 0.8068], ["Mg", 0.094, 0.9122, 0.3719], ["Mg", 0.9405, 0.9512, 0.5717], ["Mg", 0.1871, 0.1752, 0.7585], ["O", 0.3852, 0.2421, 0.871], ["Mg", 0.2609, 0.1514, 0.4562], ["O", 0.3072, 0.7694, 0.4908], ["H", 0.2886, 0.34, 0.2483], ["H", 0.7967, 0.2009, 0.2378], ["H", 0.1597, 0.5278, 0.2903], ["H", 0.9492, 0.6714, 0.2127], ["H", 0.4093, 0.2552, 0.9054], ["H", 0.1068, 0.4591, 0.9083], ["H", 0.2462, 0.8327, 0.9172], ["H", 0.962, 0.1919, 0.9243]]}, "structure_after_r2scan": {"lattice_angstrom": [[12.271, 0.0, 0.0], [-6.135, 10.627, 0.0], [0.0, 0.0, 26.726]], "sites_fractional": [["Mo", 0.2862, 0.6774, 0.0708], ["Te", 0.9487, 0.345, 0.0043], ["Te", 0.9475, 0.3433, 0.1394], ["Mo", 0.4434, 0.0064, 0.0703], ["Te", 0.1136, 0.676, 0.0056], ["Te", 0.1155, 0.679, 0.136], ["Mo", 0.2864, 0.1784, 0.0706], ["Te", 0.949, 0.8455, 0.0017], ["Te", 0.9501, 0.8463, 0.1387], ["Mo", 0.4435, 0.5063, 0.0706], ["Te", 0.1155, 0.1784, 0.0052], ["Te", 0.115, 0.1762, 0.1371], ["Mo", 0.6132, 0.8498, 0.0704], ["Te", 0.2808, 0.5101, 0.0027], ["Te", 0.2825, 0.5111, 0.1396], ["Mo", 0.6162, 0.3485, 0.07], ["Te", 0.2821, 0.0123, 0.0021], ["Te", 0.2816, 0.0114, 0.1389], ["Mo", 0.7887, 0.6788, 0.0701], ["Te", 0.4493, 0.3452, 0.0027], ["Te", 0.4508, 0.3448, 0.1382], ["Mo", 0.9438, 0.0066, 0.0704], ["Te", 0.6151, 0.6783, 0.0049], ["Te", 0.6164, 0.6793, 0.1339], ["Mo", 0.7843, 0.1766, 0.0709], ["Te", 0.4466, 0.8435, 0.0018], ["Te", 0.4474, 0.845, 0.1391], ["Mo", 0.9432, 0.5067, 0.0715], ["Te", 0.6148, 0.1767, 0.0043], ["Te", 0.6137, 0.1771, 0.1364], ["Mo", 0.1152, 0.8497, 0.07], ["Te", 0.7831, 0.5114, 0.0021], ["Te", 0.7801, 0.5105, 0.1389], ["Mo", 0.1159, 0.3481, 0.0717], ["Te", 0.7794, 0.0098, 0.0027], ["Te", 0.7813, 0.0104, 0.1388], ["O", 0.9221, 0.1687, 0.8929], ["Mg", 0.6803, 0.2344, 0.4469], ["O", 0.5087, 0.07, 0.4492], ["Mg", 0.407, 0.6292, 0.6112], ["Mg", 0.6049, 0.101, 0.6831], ["Mg", 0.4436, 0.1194, 0.3871], ["Mg", 0.1526, 0.6503, 0.8528], ["Mg", 0.6655, 0.8758, 0.7939], ["Mg", 0.485, 0.8485, 0.7056], ["O", 0.2299, 0.6337, 0.6031], ["O", 0.7202, 0.5071, 0.3882], ["O", 0.8049, 0.6283, 0.6281], ["O", 0.3434, 0.207, 0.772], ["O", 0.0353, 0.6849, 0.683], ["Mg", 0.719, 0.379, 0.3456], ["O", 0.0993, 0.0423, 0.818], ["Mg", 0.7454, 0.0591, 0.866], ["O", 0.3953, 0.6943, 0.3468], ["O", 0.8519, 0.3603, 0.4196], ["Mg", 0.987, 0.7436, 0.6208], ["Mg", 0.1684, 0.6396, 0.6677], ["O", 0.887, 0.4847, 0.3168], ["Mg", 0.3294, 0.9306, 0.4583], ["O", 0.1104, 0.6845, 0.7882], ["Mg", 0.0087, 0.1228, 0.8413], ["Mg", 0.2081, 0.7545, 0.5574], ["O", 0.2135, 0.7469, 0.3002], ["Mg", 0.4439, 0.3567, 0.8131], ["Mg", 0.2289, 0.3039, 0.6379], ["Mg", 0.4869, 0.653, 0.4155], ["O", 0.5698, 0.3494, 0.6557], ["Mg", 0.0818, 0.7976, 0.7454], ["Mg", 0.708, 0.6177, 0.7866], ["Mg", 0.1714, 0.5964, 0.4587], ["O", 0.5465, 0.5588, 0.4609], ["Mg", 0.7058, 0.8966, 0.393], ["Mg", 0.9048, 0.1991, 0.6327], ["O", 0.813, 0.4646, 0.7062], ["O", 0.0574, 0.4869, 0.5115], ["O", 0.901, 0.3923, 0.7832], ["O", 0.8512, 0.8937, 0.2484], ["O", 0.7619, 0.874, 0.7237], ["O", 0.7683, 0.132, 0.2602], ["Mg", 0.8854, 0.9377, 0.6704], ["O", 0.0786, 0.6048, 0.3966], ["O", 0.0911, 0.056, 0.4121], ["O", 0.0512, 0.2667, 0.4681], ["O", 0.9081, 0.2173, 0.7066], ["O", 0.1996, 0.3162, 0.374], ["O", 0.2008, 0.9588, 0.7166], ["O", 0.0006, 0.9092, 0.6265], ["O", 0.2899, 0.0464, 0.4965], ["O", 0.4522, 0.6808, 0.7328], ["Mg", 0.4413, 0.7551, 0.5063], ["O", 0.2531, 0.799, 0.8941], ["Mg", 0.8311, 0.6328, 0.6998], ["Mg", 0.1365, 0.0332, 0.67], ["Mg", 0.9514, 0.9696, 0.4601], ["O", 0.0547, 0.038, 0.5245], ["O", 0.9418, 0.6801, 0.2481], ["O", 0.0751, 0.2872, 0.8074], ["O", 0.5579, 0.9094, 0.5445], ["O", 0.2568, 0.1557, 0.6192], ["Mg", 0.2537, 0.7354, 0.371], ["O", 0.5462, 0.7826, 0.2591], ["Mg", 0.9883, 0.5442, 0.7444], ["Mg", 0.2812, 0.0896, 0.831], ["O", 0.4635, 0.9758, 0.2817], ["O", 0.7337, 0.9898, 0.3318], ["Mg", 0.6181, 0.9634, 0.277], ["O", 0.6266, 0.3591, 0.2793], ["O", 0.8402, 0.0155, 0.8111], ["O", 0.7582, 0.1856, 0.5048], ["Mg", 0.5396, 0.6592, 0.3156], ["Mg", 0.7887, 0.6923, 0.3809], ["O", 0.6363, 0.2257, 0.7476], ["Mg", 0.0251, 0.6631, 0.3184], ["Mg", 0.9635, 0.8418, 0.2768], ["Mg", 0.1116, 0.2207, 0.5295], ["Mg", 0.6873, 0.7602, 0.2378], ["Mg", 0.4665, 0.9768, 0.5858], ["Mg", 0.9312, 0.3089, 0.8379], ["O", 0.8358, 0.0154, 0.6156], ["O", 0.8958, 0.7416, 0.7609], ["Mg", 0.3985, 0.8692, 0.8475], ["O", 0.7974, 0.7962, 0.5384], ["Mg", 0.3866, 0.7782, 0.2843], ["Mg", 0.6747, 0.0013, 0.4864], ["O", 0.3623, 0.4594, 0.7982], ["Mg", 0.4386, 0.476, 0.5202], ["O", 0.6398, 0.567, 0.7137], ["Mg", 0.2902, 0.942, 0.3064], ["O", 0.1424, 0.5169, 0.7226], ["Mg", 0.0926, 0.2909, 0.3146], ["O", 0.6319, 0.4317, 0.8012], ["Mg", 0.9268, 0.3161, 0.4797], ["O", 0.3379, 0.2981, 0.2501], ["Mg", 0.3385, 0.4804, 0.7202], ["Mg", 0.54, 0.4841, 0.642], ["Mg", 0.2097, 0.1257, 0.2754], ["O", 0.4326, 0.4752, 0.3318], ["O", 0.0349, 0.7238, 0.5533], ["O", 0.0162, 0.0428, 0.7182], ["O", 0.1417, 0.4699, 0.313], ["Mg", 0.587, 0.0799, 0.7982], ["Mg", 0.2588, 0.6743, 0.7589], ["Mg", 0.6495, 0.9029, 0.6053], ["O", 0.3123, 0.6585, 0.8273], ["O", 0.6279, 0.196, 0.3565], ["O", 0.6263, 0.9919, 0.7439], ["Mg", 0.0664, 0.334, 0.7355], ["Mg", 0.7671, 0.1599, 0.3432], ["Mg", 0.2036, 0.0202, 0.5618], ["Mg", 0.702, 0.6763, 0.589], ["Mg", 0.6204, 0.3824, 0.7263], ["O", 0.3688, 0.5839, 0.5402], ["Mg", 0.6173, 0.7116, 0.7035], ["Mg", 0.4598, 0.6397, 0.8056], ["O", 0.3057, 0.7858, 0.7029], ["Mg", 0.5313, 0.1721, 0.2908], ["O", 0.2848, 0.3103, 0.499], ["Mg", 0.9816, 0.426, 0.3615], ["Mg", 0.5115, 0.4281, 0.2761], ["O", 0.9449, 0.2466, 0.3534], ["Mg", 0.7265, 0.3385, 0.8073], ["Mg", 0.9155, 0.7421, 0.5059], ["O", 0.2939, 0.5527, 0.4286], ["Mg", 0.9989, 0.1667, 0.406], ["Mg", 0.2918, 0.5058, 0.3551], ["O", 0.438, 0.0786, 0.6781], ["Mg", 0.7757, 0.5328, 0.2691], ["O", 0.8296, 0.0233, 0.4393], ["O", 0.5205, 0.1526, 0.5705], ["Mg", 0.2932, 0.9145, 0.6673], ["O", 0.583, 0.813, 0.4555], ["Mg", 0.2234, 0.3765, 0.4454], ["Mg", 0.8107, 0.3037, 0.716], ["Mg", 0.8824, 0.0484, 0.2805], ["O", 0.1386, 0.9523, 0.293], ["Mg", 0.9437, 0.5406, 0.538], ["O", 0.754, 0.2302, 0.6411], ["Mg", 0.9292, 0.9177, 0.7742], ["O", 0.5964, 0.7263, 0.6288], ["Mg", 0.7512, 0.4309, 0.6359], ["Mg", 0.6887, 0.4572, 0.5282], ["O", 0.3776, 0.4773, 0.6475], ["Mg", 0.2148, 0.4498, 0.8299], ["O", 0.8435, 0.5697, 0.4893], ["O", 0.7941, 0.4133, 0.5694], ["O", 0.5787, 0.5061, 0.5668], ["O", 0.2786, 0.9133, 0.5941], ["O", 0.1986, 0.3062, 0.7097], ["O", 0.093, 0.3024, 0.5921], ["O", 0.4063, 0.252, 0.4138], ["O", 0.274, 0.917, 0.3854], ["Mg", 0.6911, 0.7332, 0.4754], ["O", 0.736, 0.2043, 0.8444], ["O", 0.5416, 0.941, 0.6442], ["Mg", 0.472, 0.1659, 0.5025], ["O", 0.6057, 0.3277, 0.4794], ["Mg", 0.4405, 0.1927, 0.6276], ["O", 0.081, 0.4691, 0.8743], ["O", 0.9501, 0.7644, 0.3448], ["Mg", 0.1762, 0.4824, 0.5616], ["O", 0.3955, 0.0116, 0.8106], ["O", 0.6516, 0.6011, 0.265], ["Mg", 0.8765, 0.5313, 0.4238], ["O", 0.6492, 0.7247, 0.3729], ["Mg", 0.3758, 0.0816, 0.7434], ["Mg", 0.3441, 0.2935, 0.3553], ["O", 0.3696, 0.1471, 0.3182], ["Mg", 0.7059, 0.2309, 0.5686], ["O", 0.5776, 0.9306, 0.845], ["O", 0.8613, 0.7909, 0.444], ["O", 0.0648, 0.1518, 0.2761], ["Mg", 0.5643, 0.421, 0.4303], ["Mg", 0.8171, 0.0573, 0.739], ["O", 0.6355, 0.7119, 0.8127], ["Mg", 0.1006, 0.9257, 0.3702], ["Mg", 0.9206, 0.9519, 0.5716], ["Mg", 0.1698, 0.1735, 0.7578], ["O", 0.3675, 0.2429, 0.8727], ["Mg", 0.2484, 0.1544, 0.4561], ["O", 0.2862, 0.7667, 0.4892], ["H", 0.2914, 0.3361, 0.2371], ["H", 0.788, 0.195, 0.2349], ["H", 0.1549, 0.5396, 0.2921], ["H", 0.9945, 0.6786, 0.2218], ["H", 0.4029, 0.2569, 0.9056], ["H", 0.0823, 0.4574, 0.9099], ["H", 0.2233, 0.8515, 0.9077], ["H", 0.9485, 0.2029, 0.9258]]}, "definitions": "The barrier for holes is the channel's valence edge less the insulator's, and that for electrons is the insulator's conduction edge less the channel's. By our own rule, the glass's valence edge passes over one filled level for every 20 anions, which in oxides usually puts it 0.2 to 0.7 eV under the highest, and with nitrogen can put it further. Its conduction edge passes over up to as many empty levels that are spread over fewer than ten atoms.", "run_times": ["r²SCAN and HSE06 on the channel in our DFT code, 2 runs (3 to 12 atoms): 17 to 235 s each on 16 vCPUs (AMD EPYC, Intel Xeon).", "melt, quench and vibrations of the glass with PET-MAD, 6 runs (132 atoms): 2,167 to 2,276 s each on 4 vCPUs (AMD EPYC).", "r²SCAN relaxation of the glass in our DFT code, 6 runs (132 atoms): 111 to 925 s each on 16 vCPUs (AMD EPYC, Intel Xeon).", "levels of the glass in our DFT code, once with HSE06 and twice with dielectric-dependent PBE0, 6 runs (132 atoms): 323 to 548 s each on 16 vCPUs (AMD EPYC).", "melt and quench of the film with PET-MAD, 16 runs (192 atoms): 2,750 to 3,723 s each on 4 vCPUs (AMD EPYC).", "relaxation of the sheet on the film with PET-MAD and D3, 16 runs (228 atoms): 575 to 1,003 s each on 4 vCPUs (AMD EPYC).", "r²SCAN+rVV10 relaxation of the stack in our DFT code, 16 runs (228 atoms): 122 to 346 s each on 16 vCPUs (AMD EPYC, Intel Xeon)."]}